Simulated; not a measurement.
{"step": "MoO2Br2* → MoO2Br* + Br*", "covered_by": "N(CH3)2*, 5 in the cell, or 3.7 a nm²", "face": "Mo₃Si(110)", "about": "Part of a network of reactions for the thermal atomic layer deposition of Mo3Si on itself. The slab was cut from the crystal at rev-vdW-DF2's lattice (a = 4.891 Å), and is 6.7 Å thick, with its lowest 44% of atoms held and Si outermost. In rev-vdW-DF2 it had the lowest surface energy of 15 endings of 5 low-index faces that aren't polar, each in its smallest cell, at chemical potentials midway between those of the film's equilibria with its two neighbouring solids. In rev-vdW-DF2's tests of this slab with Cl, CO and an adatom, a finer k-mesh than the energies' moved an energy of adsorption by up to 0.008 eV (0.5%), a wider cell (where the site was the same) by 0.005 eV (0.3%), and more held layers by 0.05 eV (3.1%), where the percentages are of those energies' mean size.", "method": "Plane-wave PAW DFT in our DFT code. rev-vdW-DF2 made the structures and vibrations, from starts that learned potentials proposed, and r²SCAN+rVV10, optB88-vdW and RPBE are single points on those structures. optB88-vdW is close kin to rev-vdW-DF2, so their agreement shows little. RPBE has no dispersion, so it binds large fragments too weakly, to the slab and to each other. A star marks what is adsorbed. Energies are electronic, with no zero-point energy unless they say so. PET-MAD ran with D3 dispersion. The slab is Mo48Si24, with its lowest 32 atoms held, in a cell of 1.35 nm² by 22.5 Å, with a dipole correction. Its k-mesh is 2×2 shifted for structures and 3×3 shifted for energies, which are extrapolated from a Gaussian smearing of 0.2 eV. Each energy had a search for lower electronic states. rev-vdW-DF2's also tested for a magnet, and the other methods have spin only where it found one. In a bond or a structure the slab's atoms are marked (s) and the layer's (l), and z is from the slab's highest atom under the layer alone. Atoms count as bonded within 1.22 times the sum of their covalent radii plus 0.1 Å, and hollows of different stacking aren't told apart. Wavenumbers are with the slab held still, so by the reduced mass the stretch of a bond to one of its atoms is too low, by up to about half where that atom is much the lighter. The layer is held still too, so the stretch of a heavy atom's bond to one of its light atoms can be several times too low. The layer's copies are spectators, and whatever the equation names is added to them. Every structure has that same count, which stay whole on the slab but are arranged anew, and its energy is taken against the layer alone, as its own search arranged it, which needn't be the lowest way. What is added can squeeze the spectators into the rest of a small cell, which can cost more than on a wide face at this coverage. Only a metal atom that is added, bare or in a complex, may bond to spectators, and not if one of its ligands is their like. Any other bond to one counts as another species, and so as another step. Whether such a layer would form, or last at a process's temperature, isn't tested here. Each reactant and product is at its lowest found, in a cell of its own with the whole layer. But MoO2Br2* was sought by landing the free molecule, so a lower form may lie behind a barrier. A path may pass through such a form, and the values still count from the given one.", "the_layer_alone_in_rev-vdW-DF2": {"copies_by_their_bonds": {"N to 1 Mo and 1 Si": 3, "N to 1 Si": 2}}, "search": "The learned potential PET-MAD began 18 scans and 40 guesses with the bonds half made, tried tops in 64 further arrangements of the spectators, and refined the lowest. DFT tried 2 of its lowest paths, and a lower one may exist. Moves between sites, of the spectators too, are taken to be faster than the step.", "known_errors": ["Against 15 barriers of small molecules on Ru, Rh, Ir and NiAl, derived from measurements (three are those of functionals that match molecular beams, one of them RPBE), the mean absolute error was 0.41 eV (46% of the mean size) in rev-vdW-DF2, 0.50 (55%) in r²SCAN+rVV10, 0.35 (39%) in optB88-vdW and 0.16 (18%) in RPBE. On average rev-vdW-DF2 put the 7 from the gas 0.56 eV (77%) too low, the 5 splittings on the surface 0.29 eV (31%) too low and the 3 recombinations 0.28 eV (22%) too high. In rev-vdW-DF2, 29 differences between them of over 0.2 eV (0.87 on average) were 58% off, and 86% had the right sign. So rev-vdW-DF2 missed our pass mark (0.2 eV and 25%, with differences under 50% off and 85% right in sign). RPBE met it. Trends between faces are barely tested. No measured case had a halogen, a precursor or a large ligand, or was on Mo or a silicide.", "In all 26 whole reactions that were checked against tabulated enthalpies (of metal halides, carbonyls and RuO₄), all four methods put the way from the gaseous precursor to the film too far uphill, by a mean 1.6 to 1.9 eV a molecule (47% to 57% of the mean size). Their spread doesn't show this error, and how it's shared among the steps is unknown.", "That check is of clean faces. Among spectators only two values were checked, water's binding among O on Ru and CO's barrier to burning among O on Rh (with 0.44 of a layer, against the measured 0.5), and the mean absolute error was 0.18 eV (20% of the mean size) in rev-vdW-DF2, 0.33 (37%) in r²SCAN+rVV10, 0.18 (21%) in optB88-vdW and 0.27 (30%) in RPBE. These are too few for a pass.", "A lower arrangement may exist. A fragment that is no step's reactant has seldom had such a start.", "Of 161 random states and tops on covered faces, a search twice as long from another seed found one lower by over 0.1 eV for 29 (18%), by 1.12 eV at most, and only a higher one for 25. It found one for 1 of the 2 that had none.", "In 14 random cases with no spin in the narrower cells, VASP's r²SCAN+rVV10 gave the saddles' heights over their two ends within 0.008 eV of this program's on average (1.0% of their mean size), and 0.04 eV at worst."], "outcome": "The top is a saddle that was converged on DFT's forces, with a negative curvature along its mode. DFT relaxations from its two sides gave the structures before and after it. Those could stop at 0.05 eV/Å, so either may be a shelf and no true minimum.", "top_above_the_reactants_eV": {"covered": {"r²SCAN+rVV10": 0.97, "optB88-vdW": 0.72, "RPBE": 0.15}, "clean": {"rev-vdW-DF2": 0.5, "r²SCAN+rVV10": 0.57, "optB88-vdW": 0.48, "RPBE": 0.26}}, "top_above_the_free_molecule_eV": {"covered": {"r²SCAN+rVV10": -2.23, "optB88-vdW": -1.9, "RPBE": 0.74, "signs": "differ, but only by RPBE's"}, "clean": {"rev-vdW-DF2": -2.88, "r²SCAN+rVV10": -3.05, "optB88-vdW": -2.86, "RPBE": -1.06}}, "rise_of_the_top_from_the_clean_face_eV": {"r²SCAN+rVV10": 0.83, "optB88-vdW": 0.97, "RPBE": 1.8, "signs": "agree"}, "entrance": "PET-MAD pressed the molecule through the layer onto the slab and lifted it off in several ways, and DFT relaxed only the highest point of the lowest one or two, with the height of its centre held and springs that keep its bonds from stretching far, which can raise it. A point whose layer then moved by over 0.8 Å is passed over, so the easiest way in may be lower. It lay 5.3 Å from the slab, and at -0.06 eV against the free molecule in rev-vdW-DF2. So no clear barrier over the gas was seen, but the potential may hide one further in. The layer moved by up to 0.6 Å in that relaxation, so a point further in may lie higher.", "rates": {"about": "By transition-state theory, at kT/h over the highest in free energy of the top and the two sides, with no tunnelling, diffusion or count of equivalent paths. Where two fragments meet, a constant is per site, and is to be multiplied by both coverages. The adsorbate's atoms vibrate harmonically on a rigid slab, with imaginary modes and those under 50 cm⁻¹ raised to that, which understates the entropy of what is loosely bound. They leave out the layer's own vibrations and the entropy of its arrangements. The products apart have no energy here, so no rise to them is counted.", "°C": [200, 300, 400], "forward": {"rev-vdW-DF2_zero_point_change_to_the_top_eV": -0.02, "rev-vdW-DF2_prefactor_over_the_top_at_300_°C_per_s": "3.0e+12", "log10_rate_constant_per_s": {"rev-vdW-DF2": [3.6, 5.2, 6.3], "r²SCAN+rVV10": [2.4, 4.2, 5.4], "optB88-vdW": [5.0, 6.3, 7.2], "RPBE": [11.0, 11.3, 11.5], "range": [8.6, 7.1, 6.1], "range_without_RPBE": [2.6, 2.1, 1.8]}}, "from_the_gas": {"about": "Of an ideal gas that is trapped at every collision, and then either leaves or takes this step, on 15 sites a nm². It assumes a free way to where the path begins, which may be a ready hole in the layer, so the real chance may be orders of magnitude lower.", "collisions_per_site_and_s_at_10_Pa": [4800.0, 4300.0, 4000.0], "log10_chance_per_collision_if_the_way_in_is_free": {"rev-vdW-DF2": [0.0, 0.0, 0.0], "r²SCAN+rVV10": [0.0, 0.0, 0.0], "optB88-vdW": [0.0, 0.0, 0.0], "RPBE": [-14.7, -13.2, -12.1], "range": [14.7, 13.2, 12.1], "range_without_RPBE": [0.0, 0.0, 0.0]}}}, "in_rev-vdW-DF2": {"apart": {"MoO2Br2*": "Mo to 3 Mo and 3 Si; O to 1 Mo and 1 Si (×2)"}, "along_the_path": {"before": {"eV_against_the_top_on_the_structures_mesh": -0.04, "parting_Mo1–Br3_Å": 2.93, "bonded": "Mo to 3 Mo and 2 Si; Br to 1 Mo and 1 Si; O to 1 Mo and 1 Si; O to 1 Si"}, "top": {"eV_against_the_top_on_the_structures_mesh": 0.0, "parting_Mo1–Br3_Å": 3.39, "bonded": "Mo to 3 Mo and 2 Si; Br to 1 Mo; O to 1 Mo and 1 Si; O to 1 Si"}, "after": {"eV_against_the_top_on_the_structures_mesh": -0.29, "parting_Mo1–Br3_Å": 4.27, "bonded": "Mo to 3 Mo and 2 Si; Br to 1 Mo and 1 Si; O to 1 Mo and 1 Si; O to 1 Si"}}, "at_the_top": {"bonds_to_the_slab_Å": {"Mo1–Si(s)": [2.45, 2.73], "Mo1–Mo(s)": [2.8, 2.9, 3.13], "Br3–Mo(s)": [2.68], "O4–Si(s)": [1.75], "O4–Mo(s)": [2.19], "O5–Si(s)": [1.7]}, "own_bonds_Å": {"Mo1–Br2": 2.57, "Mo1–O4": 1.99, "Mo1–O5": 1.91}, "bader_charge_e": -2.46, "bader_charges_e": {"Mo1": 1.19, "Br2": -0.53, "Br3": -0.51, "O4": -1.33, "O5": -1.28}, "work_function_eV": {"the_layer_alone": 3.42, "with_it": 4.36}, "wavenumbers_cm-1": "31i 36 79 87 109 131 147 179 217 253 317 442 540 562 606", "to_the_nearest_spectators_Å": ["Br3–H(l) 2.58", "O4–N(l) 2.69", "Br2–H(l) 2.91"]}}, "notes": ["In RPBE the reactant lies above the free molecule at this structure, so barriers and rates from that state mean little there."], "doubts": ["Some of these results are doubtful; see the notes after them."], "notes_on_the_results": {"doubts": ["On PET-MAD 17 of 112 starts of MoO2Br2* on the clean face broke up, so it may split as it lands. Its state is only the lowest that stayed whole."]}, "run_times": ["a search for a fragment's layers with the learned potential PET-MAD (162 atoms): 3,865 s on 16 vCPUs (AMD EPYC).", "anneals by molecular dynamics, and relaxations with a learned potential, and not DFT (117 atoms): 123 s on one shared H100.", "relaxations with a learned potential, and not DFT (117 atoms): 2 s on one shared H100.", "rev-vdW-DF2 relaxation of a slab in our DFT code, 5 runs (117 atoms): 153 to 632 s each on 16 vCPUs (AMD EPYC, Intel Xeon).", "rev-vdW-DF2 single point on a slab in our DFT code, with a search for lower electronic states, 4 runs (117 to 122 atoms): 31 to 562 s each on 16 vCPUs (AMD EPYC, Intel Xeon).", "a search for a fragment's poses with the learned potential PET-MAD (77 atoms): 1,383 s on 16 vCPUs (AMD EPYC).", "a search for a step's saddles with the learned potential PET-MAD, 2 runs (77 to 122 atoms): 792 to 1,571 s each on 16 vCPUs (AMD EPYC, Intel Xeon).", "a search for a fragment's poses among spectators with the learned potential PET-MAD (122 atoms): 1,568 s on 16 vCPUs (AMD EPYC).", "rev-vdW-DF2 search for a saddle and its ends in our DFT code, with the learned potential PET-MAD choosing the steps (122 atoms): 2,023 s on 16 vCPUs (AMD EPYC).", "r²SCAN+rVV10 single point on a slab in our DFT code, with a search for lower electronic states, 2 runs (117 to 122 atoms): 289 to 651 s each on 16 vCPUs (AMD EPYC, Intel Xeon).", "optB88-vdW single point on a slab in our DFT code, with a search for lower electronic states, 2 runs (117 to 122 atoms): 50 to 56 s each on 16 vCPUs (AMD EPYC).", "RPBE single point on a slab in our DFT code, with a search for lower electronic states, 2 runs (117 to 122 atoms): 68 to 106 s each on 16 vCPUs (Intel Xeon).", "rev-vdW-DF2 force constants of an adsorbate by finite differences in our DFT code (122 atoms): 1,073 s on 16 vCPUs (Intel Xeon)."]}